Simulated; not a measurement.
{"formula": "La4AuTe2Se", "space_group": "P2/m", "property": "optical response and colour of a metal", "method": {"name": "r²SCAN+rVV10", "program": "dft", "known_error": "In our tests on 21 metals, its reflectance near 633 nm missed the measured one by 4 percentage points in the median, but by 19 to 28 in copper, TiN and AuAl₂, and in an earlier test by 38 in VN."}, "notes": ["The spectrum is that of independent particles, without local fields or spin–orbit coupling. The free electrons' damping isn't calculated, but taken as 0.1 eV. The transitions between bands are smeared by 0.1 eV, and their lifetimes, which would smooth peaks and dips, are left out.", "A reflectance is a flat surface's at normal incidence, and the colour is that of its mirror reflection in daylight. They and ε are means over polarisations. The film is free-standing and has that mean ε, and the sunlight is AM1.5G. The sphere is far smaller than the wavelength, and a value for a range is a mean over photon energy. The dip is the lowest clear local minimum from 390 to 750 nm, and its place is only rough.", "r²SCAN+rVV10 misplaces the f levels of La, so the transitions from or to them are unreliable.", "The lowest plasmon is taken as the first energy at which ε₁ rises through zero with an ε₂ under 2, or under 5 if that zero is sharp. The strongest peak of energy loss can lie far higher. Over 8 eV ε₁ often grazes zero, so the plasmon can be many eV wide, and another zero could have counted. Its energy hasn't been tested against measurement."], "structure": {"cell": {"a": 7.786, "b": 4.35, "c": 7.861, "beta": 108.88}, "sites": [["La", "2m", 0.2585, 0, 0.7668], ["La", "2n", 0.2372, 0.5, 0.2276], ["Au", "1a", 0, 0, 0], ["Te", "1f", 0, 0.5, 0.5], ["Te", "1g", 0.5, 0, 0.5], ["Se", "1e", 0.5, 0.5, 0]], "relaxed_in": "r²SCAN+rVV10", "starting_structure": "a calculated one from the Alexandria database"}, "values": {"unscreened_plasma_energy_of_free_electrons_eV": 2.48, "least_unscreened_plasma_energy_over_polarisations_eV": 1.89, "polarisation_of_plasmon_and_onset": "in the direction in which the crystal conducts best", "lowest_plasmon_eV": 10.94, "interband_onset_eV": null, "reflectance_percent": {"450 nm": 22, "550 nm": 19, "633 nm": 33, "650 nm": 36}, "permittivity_at_633_nm": {"ε1": -0.32, "ε2": 4.9}, "dip_in_reflectance": {"wavelength_nm": 520, "reflectance_percent": 18}, "interband_ε2": {"0.5 eV": 41, "0.75 eV": 31, "1 eV": 20, "1.25 eV": 15, "1.5 eV": 11, "2 eV": 4.5, "3 eV": 4.7, "5 eV": 7.5}, "plasmonic_quality_−ε1/ε2_at_633_nm": 0.07, "colour_CIELAB": {"L*": 53, "a*": 15, "b*": 0, "C*": 15}, "sunlight_absorbed_by_an_opaque_piece_percent": 58, "daylight_through_a_10_nm_film_percent": 67, "width_of_hyperbolic_range_eV": 0.0, "absorption_of_a_small_sphere_in_water_um2_per_um3": {"400 to 700 nm": 18, "700 to 1350 nm": 13}, "mean_interband_ε2_from_800_to_2500_nm": 22}, "ground_state": {"method": "r²SCAN+rVV10", "program": "dft", "energy_above_hull_meV_per_atom": 23, "magnetic_order": "none"}, "notes_on_the_results": {"notes": ["The free electrons' plasma energy is 2.48 eV (3.1 at 44° from c, 2.4 along b and 1.9 at 26° from a). The plasmon is given for light polarised in the direction in which the crystal conducts best. That polarisation's ε₁ first rises through zero at 2.04 eV, but with an ε₂ of 3.8 that is too damped to count as a plasmon. With such a loss a zero counts only if its width is under a fifth of its energy, and this one's width is 0.75 eV. The lowest zero that is sharp, or has little loss, is the plasmon at 10.94 eV.", "Up to 8 eV, the mean ε₂ of the transitions between bands has a local peak of 8.4 at 5.9 eV. For light polarised in the direction in which the crystal conducts best, the ε₂ of the transitions between bands is already over 1 at 0.3 eV, the lowest energy that is looked at, so no onset is given. A clear window, in which it stays under 1 just above the plasmon, is looked for only where the plasmon lies under 5 eV.", "At 633 nm, by axis, ε is −0.99 + 5.3i at 13° from a, −0.75 + 4.3i at 32° from c and 0.76 + 4.9i along b. Depending on the polarisation, the reflectance runs from 28 to 37%, a contrast of 9 points.", "Between 0.5 and 5 eV, a small sphere of it in water absorbs with its most prominent peak at 1.93 eV, where its cross-section for each volume is 30 μm² per μm³ and ε is −1.0 + 4.5i for the polarisation that absorbs most. By 5 eV that cross-section has risen further, to 44. The sphere's plasmon needs ε₁ near −3.5 and a small ε₂.", "From 0.3 eV, the lowest energy that is looked at, to 1.24 eV, ε₁ is negative for one polarisation and positive for another, and that is the widest of several such stretches. But to count as hyperbolic it has to be larger in size than ε₂ in both, and no such range is 0.05 eV wide. Within that stretch it comes nearest at 0.54 eV, where ε is −22 + 34i at 44° from c and 12 + 31i at 25° from a."]}, "run_times": {"this_property": ["r²SCAN+rVV10 single point with independent-particle optics (8 atoms, 240 k-points, 120-point k-mesh for the optics, 172 bands, k·p interpolation between the k-points): 60 s on 16 vCPUs (AMD EPYC)."]}}